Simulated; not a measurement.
{"formula": "CsCo2Cl6", "space_group": "C2/m", "property": "Bader charges", "method": {"name": "r²SCAN+U+rVV10 (U = 2.3 eV on Co), with Bader's analysis of the density", "program": "our DFT code", "known_error": "In our tests on over 100 crystals, our DFT code's and VASP's mean charges of an element differed by 0.01 e in the median, and by about 0.3 e at most, in perchlorates, where our DFT code's match a calculation with all the electrons."}, "notes": ["Sites are numbered by element in the order of the structure's list, and are given only where an element's atoms differ by 0.05 e or more.", "A Bader charge is not an oxidation state: in a salt it's usually smaller, and in an alloy it also counts how the atoms share the space.", "Our own script averages the atoms' charges, and gives any maximum of the density on a bond between two like atoms of a non-metal or metalloid to those atoms.", "The remaining notes are on the crystal's structure and ground state.", "In our tests on five chlorides and bromides, the gap in r²SCAN with a U was up to 1.5 eV too narrow.", "r²SCAN+U+rVV10 can choose the wrong magnetic order, or give one to a crystal that really has none."], "caution": "The crystal's structure or ground state is in some doubt; see the notes after the results.", "structure": {"cell": {"a": 6.855, "b": 10.008, "c": 7.114, "beta": 106.85}, "sites": [["Cs", "2a", 0, 0, 0], ["Co", "4f", 0.25, 0.25, 0.5], ["Cl", "4i", 0.1982, 0, 0.5306], ["Cl", "8j", 0.0742, 0.284, 0.7425]], "relaxed_in": "r²SCAN+U+rVV10 (U = 2.3 eV on Co)", "starting_structure": "a calculated one from the Alexandria database"}, "values": {"mean_charges_e": {"Cs": 0.89, "Co": 1.28, "Cl": -0.57}, "charges_of_unlike_sites_e": {"Cl1": -0.39, "Cl2": -0.66}, "mean_basin_volumes_Å3": {"Cs": 36.1, "Co": 10.5, "Cl": 28.1}}, "ground_state": {"method": "r²SCAN+U+rVV10", "program": "our DFT code", "energy_above_hull_meV_per_atom": 87, "magnetic_order": "antiferromagnetic", "kind_of_order_is_decided_in_this_method": false}, "notes_on_the_results": {"notes": ["The basins leave out 3% of the cell, where the density is under 0.001 electrons per bohr³.", "The remaining notes are on the crystal's structure and ground state.", "The crystal's relaxation moved far from the starting structure.", "The crystal's relaxation began in space group C2/c with 18 atoms in the primitive cell, and ended within 0.03 Å of the higher symmetry of space group C2/m.", "The magnetic order is undecided, since the lowest states are too close to rank with confidence.", "The gap depends on the order: in r²SCAN+U+rVV10 and on the same k-points, another state, with a net moment of 1.0 μB per formula unit, has a gap that is 0.06 eV narrower."]}, "run_times": {"this_property": ["Our DFT code, r²SCAN+U+rVV10 single point with Bader charges (36 atoms, 48 k-points, spin-polarised): 3.0 min on 16 vCPUs (Intel Xeon)."]}}